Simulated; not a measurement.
{"film": "amorphous ZnSnO₃", "guest": "Mn", "method": "Plane-wave PAW DFT in our DFT code, at Γ, in fixed periodic cells with one added atom of the guest. Many starts were proposed by a learned potential, and r²SCAN found every structure here, with a cutoff of 330 eV, coarse grids and a held total spin. Energies are single points at those structures, with a free spin and the program's search for lower electronic states, in r²SCAN, r²SCAN+rVV10 and PBEsol at 570 eV, and in HSE06 and DD-PBE0 at 510 eV. (The cutoffs are smooth, and the program's warnings quote their upper ends, 10% higher.) Another method may prefer another site, spin or path than r²SCAN's. DD-PBE0 is PBE0 with 1/ε∞ of exact exchange, here 0.24. A full shell with a wide gap was tested for a magnetic state only in r²SCAN. There is no spin–orbit coupling, and no thermal or zero-point term. A cell's highest filled and lowest empty Kohn–Sham levels are given where they lie at the guest, shifted for its images, which can put them outside the gap.", "cells": "The film is modelled by 6 periodic cells, with no surface, which were chosen from 8 for a low energy and a wide gap. First the learned potential PET-MAD-S 1.6 quenched them from the melt at a median rate of about 60 K/ps, with springs to keep hot anions from pairing. r²SCAN, in an earlier build of our DFT code, then aged each by keeping whichever of over 100 local disturbances lowered it, and r²SCAN+rVV10 relaxed it to zero stress. This record uses 2 of them.", "check_against_measurements": "We found no measured energy of solution or charge level to check these against. Ten ions' bonds in silica, two silicate glasses and As₂Se₃ were a mean of 3.7% from those in X-ray absorption, and mostly too long, which missed our mark of 3%. The measured ions have compensating charges nearby, which these lack, and six are in a glass of another composition.", "known_errors": "Cells scatter by a median 0.14 eV, and in 10 trials another seed's first search moved the stablest energy by a mean of 0.15 eV (each about 6% of a typical one), and at worst by 0.65 eV. In cells four times as large, 9 energies at charge +1 moved by a mean of 0.02 eV (about 1%), 16 at +2 by 0.10 eV (2%), and 10 at higher charges by 0.25 eV (5%), and at worst by 0.53 eV. About a tenth of charged sites have a potential that is centred away from the guest, and can be further off. VASP's r²SCAN, at the same structures, differed from 21 energies of solution by a mean of 0.04 eV (1.5%). A search twice as hard found a site over 0.1 eV lower for 16 of 81 charges, and ended that much higher for 3. Real films have rarer and deeper sites, and other defects, than a few small cells do, and their density may differ.", "film_alone": {"atoms_in_a_cell": {"O": 63, "Sn": 21, "Zn": 21}, "density_g_per_cm3": 6.42, "r²SCAN_permittivity_at_Γ_as_a_median_of_three_cells": {"static": 15.03, "optical": 4.12}, "gap_at_Γ_eV": {"r²SCAN": 1.27, "r²SCAN+rVV10": 1.23, "PBEsol": 0.72, "HSE06": 2.41, "DD-PBE0": 3.04}}, "definitions": "An energy of solution is that of moving one atom from its own crystal (Mn started in its antiferromagnetic tetragonal (γ) form, which in r²SCAN and r²SCAN+rVV10 slides to bcc, relaxed in each semilocal method on a dense mesh), or from the vacuum, to the lowest site found in a cell. Any electrons go to or from the middle of that method's gap. A real contact sets another Fermi level, and each eV higher adds the charge × 1 eV, so a negative energy needn't mean that the metal dissolves. A charge is the whole cell's, and needn't be the guest's oxidation state. Its images are corrected by Kumagai and Oba's scheme. Charges from 0 to +4 were tried. A learned potential relaxed over 100 starts in a cell, in its voids and its bonds, and at each charge r²SCAN relaxed the lowest few and some others. In cell 1 r²SCAN also started from low sites found there for Ti. In cell 2 r²SCAN also started from low sites found there for Ti. The guest replaces no atom, so a slow reaction with the film could end lower. A charge has values only if r²SCAN leaves no loose electron, hole or spin in the film in at least half of the cells, though the film's own bonds may take up or give a pair of electrons. A level under 0 or over the gap lies in a band. Two of the film's atoms count as bonded up to 0.33 Å over their covalent radii's sum, unless both are Si, Ge, B or P and they share two or more N, O or C neighbours. A bond is listed as broken or made only if their distance also changes by over 0.5 Å, and a metal's contacts with metals, Si or Ge aren't listed.", "references'_moments_μB": {"the_free_atom": 5.0, "an_atom_of_its_crystal": {"r²SCAN": 3.7, "r²SCAN+rVV10": 3.7, "PBEsol": 0.9}}, "doubts": ["Some of these results are doubtful; see the notes after them."], "notes_on_the_results": {"doubts": ["At charge +3 in cell 2, in r²SCAN, r²SCAN+rVV10, PBEsol, HSE06 and DD-PBE0, an electron lies in the film, away from the guest.", "At charge +3 in cell 2, the state in HSE06 and DD-PBE0 has a moment of about 4 μB, but the structure was found with 2.", "At charge +3 in cell 2, the program questions the state or energy in HSE06 and DD-PBE0 (gap_may_close).", "At charge +3, the cells' sites rank quite differently in PBEsol, HSE06 and DD-PBE0 than in r²SCAN, so the mean there is probably too high, and its levels unsure."]}, "run_times": ["the guest's starting places, by geometry alone, 2 runs: 6 to 7 s each on 4 vCPUs (AMD EPYC 9755).", "relaxations with a learned potential, and not DFT, 20 runs (106 atoms): 4 to 25 s each on one shared H100.", "relaxations at each charge, in r²SCAN at the searches' cutoff, in our DFT code, 2 runs (106 atoms): 163 s each on one H100.", "relaxations at each charge, in r²SCAN at the searches' cutoff, in our DFT code, 6 runs (106 atoms): 148 to 720 s each on 4 vCPUs (AMD EPYC, AMD EPYC 9755, Intel Xeon).", "single points in r²SCAN, then r²SCAN+rVV10, then PBEsol, with the search for lower states, in our DFT code, 6 runs (105 to 106 atoms): 123 to 262 s each on 8 vCPUs (AMD EPYC, AMD EPYC 9755).", "single points in HSE06, then DD-PBE0, with the search for lower states, in our DFT code, 2 runs (105 atoms): 32 to 37 s each on one H200.", "relaxations of the film with the guest taken out, in r²SCAN at the searches' cutoff, in our DFT code, 2 runs (105 atoms): 559 to 619 s each on 4 vCPUs (AMD EPYC 9755).", "single points in r²SCAN, with the search for lower states, in our DFT code, 2 runs (105 atoms): 105 to 130 s each on 8 vCPUs (AMD EPYC 9755).", "single points in HSE06, then DD-PBE0, with the search for lower states, in our DFT code, 4 runs (106 atoms): 29 to 40 s each on one H100.", "the free atom in r²SCAN, in our DFT code (1 atoms): 28 s on 8 vCPUs (AMD EPYC).", "the free atom in r²SCAN+rVV10, in our DFT code (1 atoms): 37 s on 8 vCPUs (AMD EPYC).", "the free atom in PBEsol, in our DFT code (1 atoms): 21 s on 8 vCPUs (AMD EPYC).", "the free atom in HSE06, in our DFT code (1 atoms): 31 s on 8 vCPUs (AMD EPYC).", "the free atom in DD-PBE0, in our DFT code (1 atoms): 72 s on 8 vCPUs (Intel Xeon).", "the guest's own crystal, relaxed in r²SCAN, in our DFT code (2 atoms): 22 s on 8 vCPUs (AMD EPYC).", "the guest's own crystal, relaxed in r²SCAN+rVV10, in our DFT code (2 atoms): 30 s on 8 vCPUs (AMD EPYC).", "the guest's own crystal, relaxed in PBEsol, in our DFT code (2 atoms): 14 s on 8 vCPUs (AMD EPYC)."]}